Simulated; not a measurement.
{"formula": "Fr2KTaTe4", "space_group": "I-42m", "property": "spin–orbit splittings at the band edges", "method": {"name": "r²SCAN with spin–orbit coupling", "program": "dft", "known_error": "In our tests on 11 semiconductors with no atom heavier than tellurium, r²SCAN's split-off energies were typically 5% under the measured ones (in Carrier and Wei, arXiv:cond-mat/0403409), while its gaps are usually too narrow, and its spin splittings have had only one test against measurement (Sakano et al., arXiv:1205.3005)."}, "notes": ["The bands, and so the gap, were made self-consistent with spin–orbit coupling, with no atom moved.", "Coordinates of k are in the reciprocal axes of the conventional cell.", "The remaining notes are on the crystal's structure and ground state.", "Nearly all the compounds of Fr from which the hull is built are copies of like elements' compounds, so a missing competing phase is likelier than usual.", "The gap in r²SCAN+rVV10 is typically 20 to 30% too narrow, by our tests.", "With spin–orbit coupling a gap in r²SCAN+rVV10 is usually too narrow, so it needn't be nearer the real one than the gap without."], "values": {"r²SCAN_gap_without_the_coupling_eV": 1.7, "r²SCAN_gap_with_the_coupling_eV": 1.56, "valence_top_at": "zone-boundary point k = (1, 0, 0)", "conduction_bottom_at": "zone-boundary point k = (1, 0, 0)", "valence_split_off_energy_eV": 0.4, "valence_spin_splitting_meV": 0, "valence_spin_splitting_coefficient_α_eV_Å": "under 0.05", "conduction_spin_splitting_meV": 2, "conduction_spin_splitting_coefficient_α_eV_Å": 0.09}, "structure": {"cell": {"a": 9.277, "c": 8.41}, "sites": [["Fr", "4c", 0, 0.5, 0], ["K", "2a", 0, 0, 0], ["Ta", "2b", 0, 0, 0.5], ["Te", "8i", 0.1626, 0.1626, 0.3186]], "relaxed_in": "r²SCAN+rVV10", "starting_structure": "a guess, made by putting other elements into another crystal's structure, with its cell estimated from like compounds, by learned potentials and a fit to DFT's volumes"}, "ground_state": {"method": "r²SCAN+rVV10", "program": "dft", "energy_above_hull_meV_per_atom": 4, "magnetic_order": "none"}, "notes_on_the_results": {"notes": ["Without the coupling, the valence edge at the zone-boundary point k = (1, 0, 0) has three levels within 134 meV. With it, the second pair of levels there lies 68 meV lower than the first, and the third 451 meV lower. That fits one threefold level which the crystal field has split, with a split-off energy of 401 meV, though the levels' orbitals weren't examined.", "Without the coupling, the conduction edge isn't a threefold level that lies clear of the other bands, so it gets no split-off energy.", "Spins at the valence edge: the band's two branches lie within 1 meV of each other. Near the zone-boundary point k = (1, 0, 0) they have no splitting that is linear in k, or one with a coefficient under 0.05 eV Å. The fit gives about 0.019, which is too small to be resolved here.", "Spins at the conduction edge: the band's two branches lie 1.9 meV apart. The edge lies 0.010 Å⁻¹ from the zone-boundary point k = (1, 0, 0), where time reversal makes them meet, and under 1 meV lower than the band there. Near that point they part by 2αk, with a linear coefficient α of 0.09 eV Å across [0 0 1] and next to nothing along it. The spins turn the opposite way to k as k goes round the point, in Dresselhaus's pattern. Their component along any one axis makes up at most 50% of their squared length, with each direction of k weighted by its splitting squared. Rashba's pattern makes up 0% of the spins' squared length, with the same weights."]}, "run_times": {"this_property": ["r²SCAN single point, 2 runs (8 atoms): 14 s (3×3×3 k-mesh) and 18 s (5×5×5 k-mesh) on 4 vCPUs (Intel Xeon).", "r²SCAN single point with band energies, 2 runs (8 atoms, 3×3×3 k-mesh): 16 s (bands at 3 k-points) and 47 s (bands at 38 k-points) on 4 vCPUs (Intel Xeon).", "r²SCAN+SOC single point with band energies (8 atoms, 3×3×3 k-mesh, with a search for the band edges over many further k-points): 2.7 min on 16 vCPUs (Intel Xeon).", "Together these used 49 vCPU-minutes."]}}